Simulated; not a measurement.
{"series": "Ions by the loss of Cl from MCl3(SMe), in the gas", "what_changes": "the central atom, M", "about": "These values are gathered from the members' own records, and the series may have further members that aren't given here. A pair of members is compared in the methods that have both. The methods disagree on it if two put it in opposite orders, each by more than any stated margin, and it's otherwise too close to tell if one is within that margin. Signs are counted likewise. A percentage is null where the mean size is within the margin. Agreement between methods doesn't show that they're right.", "quantities": [{"quantity": "the threshold at 0 K of dissociative attachment, with the electron on what is lost, in eV", "methods_and_checks": ["A threshold is the least energy that an electron has to bring for the parts at rest, with no barrier or resonance calculated, and a negative one means that the step gives out energy. Single points in PySCF, in a triple-zeta basis with diffuse functions (quadruple zeta for CCSD(T)), on ωB97X-D3(BJ) structures, with a shared spin–orbit shift and, unless the value is vertical, zero-point energy. A member may never have been made. Each ion has the lowest form that any start reached. Other isomers weren't searched for, and may lie lower. Thresholds of attachment aren't checked against measurements."], "members": [{"member": "e⁻ + TiCl3(SMe) → TiCl2(SMe) + Cl⁻", "note": "ωB97M-V is 0.43 eV from CCSD(T) for this value, so the main value is unsure. CCSD(T) is unsure, since its triples move it by 0.63 eV for this value.", "ωB97M-V": 0.24, "PBE0-D3(BJ)": 0.46, "r²SCAN-D4": 0.75, "B2GP-PLYP-D3(BJ)": 0.76, "CCSD(T)": 0.67}, {"member": "e⁻ + ZrCl3(SMe) → ZrCl2(SMe) + Cl⁻", "note": "ZrCl2(SMe) has 1 further Zr–H contact at a bonding distance (2.36 Å).", "ωB97M-V": 1.38, "PBE0-D3(BJ)": 1.44, "r²SCAN-D4": 1.47, "B2GP-PLYP-D3(BJ)": 1.56, "CCSD(T)": 1.47}, {"member": "e⁻ + HfCl3(SMe) → HfCl2(SMe) + Cl⁻", "ωB97M-V": 1.74, "PBE0-D3(BJ)": 1.74, "r²SCAN-D4": 1.75, "B2GP-PLYP-D3(BJ)": 1.86, "CCSD(T)": 1.76}, {"member": "e⁻ + VCl3(SMe) → VCl2(SMe) + Cl⁻", "note": "ωB97M-V is 0.51 eV from CCSD(T) for this value, so the main value is unsure. CCSD(T) is unsure, since its triples move it by 0.80 eV for this value.", "ωB97M-V": -0.45, "PBE0-D3(BJ)": -0.22, "r²SCAN-D4": 0.14, "B2GP-PLYP-D3(BJ)": 0.27, "CCSD(T)": 0.06}, {"member": "e⁻ + GeCl3(SMe) → GeCl2(SMe) + Cl⁻", "ωB97M-V": 0.21, "PBE0-D3(BJ)": 0.2, "r²SCAN-D4": 0.11, "B2GP-PLYP-D3(BJ)": 0.26, "CCSD(T)": 0.32}, {"member": "e⁻ + SnCl3(SMe) → SnCl2(SMe) + Cl⁻", "ωB97M-V": 0.01, "PBE0-D3(BJ)": -0.02, "r²SCAN-D4": -0.1, "B2GP-PLYP-D3(BJ)": 0.0, "CCSD(T)": 0.08}], "agreement": {"margin": 0.05, "all methods": {"on_each_member's_sign": {"agree": 4, "disagree": 2}, "on_each_pair's_order": {"agree": 12, "disagree": 1, "too_close_to_tell": 2}}, "PBE0-D3(BJ) against ωB97M-V": {"on_each_member's_sign": {"agree": 5, "disagree": 0, "too_close_to_tell": 1}, "on_each_pair's_order": {"agree": 14, "disagree": 0, "too_close_to_tell": 1}, "mean_difference": 0.0783, "mean_absolute_difference_as_percent_of_the_mean_size": 13.6, "mean_absolute_difference_in_changes_between_members_as_percent_of_their_mean_size": 13.6}, "r²SCAN-D4 against ωB97M-V": {"on_each_member's_sign": {"agree": 4, "disagree": 1, "too_close_to_tell": 1}, "on_each_pair's_order": {"agree": 12, "disagree": 1, "too_close_to_tell": 2}, "mean_difference": 0.165, "mean_absolute_difference_as_percent_of_the_mean_size": 35.0, "mean_absolute_difference_in_changes_between_members_as_percent_of_their_mean_size": 35.9}, "B2GP-PLYP-D3(BJ) against ωB97M-V": {"on_each_member's_sign": {"agree": 4, "disagree": 1, "too_close_to_tell": 1}, "on_each_pair's_order": {"agree": 12, "disagree": 1, "too_close_to_tell": 2}, "mean_difference": 0.263, "mean_absolute_difference_as_percent_of_the_mean_size": 39.7, "mean_absolute_difference_in_changes_between_members_as_percent_of_their_mean_size": 33.9}, "CCSD(T) against ωB97M-V": {"on_each_member's_sign": {"agree": 4, "disagree": 1, "too_close_to_tell": 1}, "on_each_pair's_order": {"agree": 13, "disagree": 0, "too_close_to_tell": 2}, "mean_difference": 0.205, "mean_absolute_difference_as_percent_of_the_mean_size": 30.5, "mean_absolute_difference_in_changes_between_members_as_percent_of_their_mean_size": 23.5}}}, {"quantity": "the threshold at 0 K of dissociative ionisation, in eV", "methods_and_checks": ["A threshold is the least energy that an electron has to bring for the parts at rest, with no barrier or resonance calculated, and a negative one means that the step gives out energy. Single points in PySCF, in a triple-zeta basis with diffuse functions (quadruple zeta for CCSD(T)), on ωB97X-D3(BJ) structures, with a shared spin–orbit shift and, unless the value is vertical, zero-point energy. A member may never have been made. Each ion has the lowest form that any start reached. Other isomers weren't searched for, and may lie lower. The check that follows covers only the members that are marked as within it. On 16 measured thresholds of dissociative ionisation (of halomethanes, three hydrides and three carbonyls), ωB97M-V is off by a mean of 0.25 eV (2.1%), which passes the limit of 3% that was set beforehand, as do its trends."], "members": [{"member": "e⁻ + TiCl3(SMe) → TiCl2(SMe)⁺ (rearranged) + Cl + 2 e⁻", "note": "TiCl2(SMe)⁺ has 1 new Ti–H contact at a bonding distance (2.19 Å). So this value isn't comparable with an intact ion's.", "ωB97M-V": 12.14, "PBE0-D3(BJ)": 12.12, "r²SCAN-D4": 12.18, "B2GP-PLYP-D3(BJ)": 12.12, "CCSD(T)": 12.17}, {"member": "e⁻ + ZrCl3(SMe) → ZrCl2(SMe)⁺ + Cl + 2 e⁻", "ωB97M-V": 12.22, "PBE0-D3(BJ)": 12.14, "r²SCAN-D4": 12.19, "B2GP-PLYP-D3(BJ)": 12.22, "CCSD(T)": 12.23}, {"member": "e⁻ + HfCl3(SMe) → HfCl2(SMe)⁺ (rearranged) + Cl + 2 e⁻", "note": "HfCl2(SMe)⁺ has 1 new Hf–H contact at a bonding distance (2.32 Å). So this value isn't comparable with an intact ion's.", "ωB97M-V": 12.49, "PBE0-D3(BJ)": 12.41, "r²SCAN-D4": 12.49, "B2GP-PLYP-D3(BJ)": 12.49, "CCSD(T)": 12.48}, {"member": "e⁻ + VCl3(SMe) → VCl2(SMe)⁺ (rearranged) + Cl + 2 e⁻", "note": "VCl2(SMe)⁺ has 1 new V–C contact at a bonding distance (2.40 Å) and 1 new V–H contact at a bonding distance (2.01 Å). So this value isn't comparable with an intact ion's.", "ωB97M-V": 11.82, "PBE0-D3(BJ)": 11.82, "r²SCAN-D4": 11.87, "B2GP-PLYP-D3(BJ)": 11.84, "CCSD(T)": 11.85}, {"member": "e⁻ + GeCl3(SMe) → GeCl2(SMe)⁺ + Cl + 2 e⁻", "ωB97M-V": 11.43, "PBE0-D3(BJ)": 11.38, "r²SCAN-D4": 11.39, "B2GP-PLYP-D3(BJ)": 11.36, "CCSD(T)": 11.43}, {"member": "e⁻ + SnCl3(SMe) → SnCl2(SMe)⁺ + Cl + 2 e⁻", "ωB97M-V": 11.45, "PBE0-D3(BJ)": 11.37, "r²SCAN-D4": 11.41, "B2GP-PLYP-D3(BJ)": 11.36, "CCSD(T)": 11.45}], "agreement": {"margin": 0.05, "all methods": {"on_each_member's_sign": {"agree": 6, "disagree": 0}, "on_each_pair's_order": {"agree": 13, "disagree": 0, "too_close_to_tell": 2}}, "PBE0-D3(BJ) against ωB97M-V": {"on_each_member's_sign": {"agree": 6, "disagree": 0}, "on_each_pair's_order": {"agree": 13, "disagree": 0, "too_close_to_tell": 2}, "mean_difference": -0.0517, "mean_absolute_difference_as_percent_of_the_mean_size": 0.4, "mean_absolute_difference_in_changes_between_members_as_percent_of_their_mean_size": 7.7}, "r²SCAN-D4 against ωB97M-V": {"on_each_member's_sign": {"agree": 6, "disagree": 0}, "on_each_pair's_order": {"agree": 13, "disagree": 0, "too_close_to_tell": 2}, "mean_difference": -0.00333, "mean_absolute_difference_as_percent_of_the_mean_size": 0.3, "mean_absolute_difference_in_changes_between_members_as_percent_of_their_mean_size": 9.1}, "B2GP-PLYP-D3(BJ) against ωB97M-V": {"on_each_member's_sign": {"agree": 6, "disagree": 0}, "on_each_pair's_order": {"agree": 14, "disagree": 0, "too_close_to_tell": 1}, "mean_difference": -0.0267, "mean_absolute_difference_as_percent_of_the_mean_size": 0.3, "mean_absolute_difference_in_changes_between_members_as_percent_of_their_mean_size": 9.8}, "CCSD(T) against ωB97M-V": {"on_each_member's_sign": {"agree": 6, "disagree": 0}, "on_each_pair's_order": {"agree": 14, "disagree": 0, "too_close_to_tell": 1}, "mean_difference": 0.01, "mean_absolute_difference_as_percent_of_the_mean_size": 0.1, "mean_absolute_difference_in_changes_between_members_as_percent_of_their_mean_size": 3.8}}}, {"quantity": "the threshold at 0 K of dissociative attachment, with the electron on what remains, in eV", "methods_and_checks": ["A threshold is the least energy that an electron has to bring for the parts at rest, with no barrier or resonance calculated, and a negative one means that the step gives out energy. Single points in PySCF, in a triple-zeta basis with diffuse functions (quadruple zeta for CCSD(T)), on ωB97X-D3(BJ) structures, with a shared spin–orbit shift and, unless the value is vertical, zero-point energy. A member may never have been made. Each ion has the lowest form that any start reached. Other isomers weren't searched for, and may lie lower. Thresholds of attachment aren't checked against measurements."], "members": [{"member": "e⁻ + TiCl3(SMe) → TiCl2(SMe)⁻ + Cl", "note": "ωB97M-V is 0.59 eV from CCSD(T) for this value, so the main value is unsure. CCSD(T) is unsure, since its triples move it by 1.01 eV for this value.", "ωB97M-V": 1.85, "PBE0-D3(BJ)": 2.15, "r²SCAN-D4": 2.65, "B2GP-PLYP-D3(BJ)": 2.51, "CCSD(T)": 2.44}, {"member": "e⁻ + ZrCl3(SMe) → ZrCl2(SMe)⁻ (rearranged) + Cl", "note": "ZrCl2(SMe)⁻ has 1 stretched or broken Zr–H bond (3.60 Å). So this value isn't comparable with an intact ion's. The singlet of ZrCl2(SMe)⁻ lies too close to its triplet to be sure of its spin.", "ωB97M-V": 3.65, "PBE0-D3(BJ)": 3.6, "r²SCAN-D4": 3.68, "B2GP-PLYP-D3(BJ)": 3.81, "CCSD(T)": 3.69}, {"member": "e⁻ + HfCl3(SMe) → HfCl2(SMe)⁻ + Cl", "note": "The methods disagree on the spin of HfCl2(SMe)⁻: the triplet is lower in r²SCAN-D4, by up to 0.09 eV. The relaxed HfCl2(SMe)⁻ is taken as the singlet in every method.", "ωB97M-V": 4.2, "PBE0-D3(BJ)": 4.29, "r²SCAN-D4": 4.44, "B2GP-PLYP-D3(BJ)": 4.26, "CCSD(T)": 4.05}, {"member": "e⁻ + VCl3(SMe) → VCl2(SMe)⁻ + Cl", "note": "ωB97M-V is 0.68 eV from CCSD(T) for this value, so the main value is unsure. CCSD(T) is unsure, since its triples move it by 1.32 eV for this value.", "ωB97M-V": 0.48, "PBE0-D3(BJ)": 0.86, "r²SCAN-D4": 1.52, "B2GP-PLYP-D3(BJ)": 1.29, "CCSD(T)": 1.16}, {"member": "e⁻ + GeCl3(SMe) → GeCl2(SMe)⁻ + Cl", "ωB97M-V": 0.4, "PBE0-D3(BJ)": 0.48, "r²SCAN-D4": 0.48, "B2GP-PLYP-D3(BJ)": 0.45, "CCSD(T)": 0.46}, {"member": "e⁻ + SnCl3(SMe) → SnCl2(SMe)⁻ + Cl", "ωB97M-V": -0.04, "PBE0-D3(BJ)": -0.01, "r²SCAN-D4": 0.0, "B2GP-PLYP-D3(BJ)": -0.13, "CCSD(T)": -0.07}], "agreement": {"margin": 0.05, "all methods": {"on_each_member's_sign": {"agree": 5, "disagree": 0, "too_close_to_tell": 1}, "on_each_pair's_order": {"agree": 15, "disagree": 0}}, "PBE0-D3(BJ) against ωB97M-V": {"on_each_member's_sign": {"agree": 5, "disagree": 0, "too_close_to_tell": 1}, "on_each_pair's_order": {"agree": 15, "disagree": 0}, "mean_difference": 0.138, "mean_absolute_difference_as_percent_of_the_mean_size": 8.8, "mean_absolute_difference_in_changes_between_members_as_percent_of_their_mean_size": 9.2}, "r²SCAN-D4 against ωB97M-V": {"on_each_member's_sign": {"agree": 5, "disagree": 0, "too_close_to_tell": 1}, "on_each_pair's_order": {"agree": 15, "disagree": 0}, "mean_difference": 0.372, "mean_absolute_difference_as_percent_of_the_mean_size": 21.0, "mean_absolute_difference_in_changes_between_members_as_percent_of_their_mean_size": 23.2}, "B2GP-PLYP-D3(BJ) against ωB97M-V": {"on_each_member's_sign": {"agree": 5, "disagree": 0, "too_close_to_tell": 1}, "on_each_pair's_order": {"agree": 15, "disagree": 0}, "mean_difference": 0.275, "mean_absolute_difference_as_percent_of_the_mean_size": 17.2, "mean_absolute_difference_in_changes_between_members_as_percent_of_their_mean_size": 19.9}, "CCSD(T) against ωB97M-V": {"on_each_member's_sign": {"agree": 5, "disagree": 0, "too_close_to_tell": 1}, "on_each_pair's_order": {"agree": 15, "disagree": 0}, "mean_difference": 0.198, "mean_absolute_difference_as_percent_of_the_mean_size": 14.6, "mean_absolute_difference_in_changes_between_members_as_percent_of_their_mean_size": 18.7}}}]}